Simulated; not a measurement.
{"formula": "Tl2Fe3S4", "space_group": "Ibam", "property": "magnetocrystalline anisotropy and orbital moments", "method": {"name": "r²SCAN with spin–orbit coupling, by second variation with a local stand-in for r²SCAN's exchange–correlation kernel in the spins' response", "program": "dft", "known_error": "On insulators with first-row d³ or high-spin d⁵ ions in our tests, it missed the measured anisotropy by up to 0.35 meV per magnetic atom."}, "notes": ["These values belong to the calculated collinear order, which may well not be the real one, and another order would have others.", "Orbital moments are means over a site's atoms, within atomic spheres, in second variation, and positive where parallel to the atom's spin.", "With so heavy an element, second variation can be a third off a self-consistent result.", "The finest k-mesh has 216 points, with 405 empty bands and a smearing of 0.05 eV.", "The anisotropy is for 0 K, and includes the dipolar energy. We haven't tested the orbital moments against measurements.", "The remaining notes are on the crystal's structure and ground state.", "r²SCAN's large moments can open a gap in a chalcogenide or pnictide of Fe, Co or Ni that is really a metal, as FeSe is, though a real gap may also be over twice as wide.", "r²SCAN can choose the wrong magnetic order, or give one to a crystal that really has none."], "caution": "The crystal's structure or ground state is in some doubt; see the notes after the results.", "values": {"anisotropy_constant_MJ_per_m3": 0.3, "anisotropy_energy_meV_per_magnetic_atom": 0.12, "easy_axis": "[0.23 1 0.46]", "hard_axis": "[−0.28 −0.76 1]", "direction_is_clear_of_the_known_error": false, "orbital_moments_μB": {"spins along [0.23 1 0.46]": {"Fe1": 0.053, "Fe2": 0.056}, "spins along [1 −0.07 0.01]": {"Fe1": 0.058, "Fe2": 0.05}}}, "structure": {"cell": {"a": 5.397, "b": 10.543, "c": 13.666}, "sites": [["Tl", "8j", 0.237, 0.3759, 0], ["Fe", "4a", 0, 0, 0.25], ["Fe", "8g", 0, 0.2584, 0.25], ["S", "16k", 0.2389, 0.1285, 0.1487]], "relaxed_in": "r²SCAN", "starting_structure": "a measured one from the Crystallography Open Database"}, "ground_state": {"method": "r²SCAN", "program": "dft", "energy_above_hull_meV_per_atom": 0, "magnetic_order": "antiferromagnetic"}, "notes_on_the_results": {"notes": ["In the calculated order, spins are opposed in half of the Fe2–Fe2 pairs at 2.70 Å and in none of the Fe1–Fe2 pairs at 2.72 Å. An element's sites are numbered as they come in the structure. The real crystal's pattern can be another.", "Spin–orbit coupling is added to the collinear state by second variation. In r²SCAN the spin moments within atomic spheres are Fe1 ±3.24; Fe2 ±3.17; S ±0.16 and ±0.07 μB. Without spin–orbit coupling, and on a rough k-mesh, the gap is about 0.4 eV.", "The easiest direction comes out as [0.23 1 0.46]. Spins along [1 −0.07 0.01] cost 0.120 meV per magnetic atom more, and along [−0.28 −0.76 1], the hardest, 0.232. The barrier between the first two is K = 0.297 MJ/m³, to within about 0.002 from the k-points and their smearing. In our tests on insulators semilocal functionals have missed by as much as this K, so which direction is easiest is in some doubt. The order has less symmetry than the crystal, and this is for the domain whose spins are reversed by the shortest step along [1 1 −1] and kept by that along [111].", "In meV per magnetic atom, the energy along [1 −0.07 0.01] less that along [0.23 1 0.46] is made of +0.050 from spin–orbit coupling in second variation and +0.070 from the dipolar fields of every atom's moment, an anion's too (without a sample's shape). Half the change in each element's spin–orbit energy is Tl +0.011, Fe +0.050, S −0.002. That splits what two elements cause together equally between them, and would add up to the first part if second order were exact.", "The remaining notes are on the crystal's structure and ground state.", "In its magnetic order, a distortion strains the crystal by up to 0.4% and shifts atoms by up to 0.09 Å, which is averaged out in the structure that is given.", "The ground state's band edges weren't searched for again with spin–orbit coupling, so its gap with that may be too wide."]}, "run_times": {"this_property": ["r²SCAN single point with force-theorem magnetic anisotropy, 2 runs (36 atoms, 3×3×3 k-mesh, spin-polarised): 5.5 min and 37 min (6×6×6 k-mesh for the non-self-consistent bands) on 16 vCPUs (AMD EPYC).", "pymatgen, Ewald sums of magnetic dipoles: 1 s on 4 vCPUs (AMD EPYC).", "Together these used 11 vCPU-hours."]}}